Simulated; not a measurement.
{"film": "WSi2", "face": "tetragonal WSi₂(112)", "precursor": "WOF4", "co_reactants": ["SiH4"], "about": "A calculated cycle of thermal atomic layer deposition (ALD), in growth on one face of the film itself, so it says nothing of nucleation on another material. Its values are calculated, and use a measurement only where they say so. The precursor and the process may never have been tried, and volatility wasn't calculated. * marks an adsorbed species, (g) a gas and (s) a solid. Formulas show which atoms are joined, and no multiple bonds.", "caveat": "In rev-vdW-DF2's tests of this slab with Cl, CO and an adatom, a finer k-mesh than the energies' moved an energy of adsorption by up to 0.005 eV (0.3%), a wider cell (where the site was the same) by 0.04 eV (2.4%), and more held layers by 0.09 eV (5.5%), where the percentages are of those energies' mean size. Its outer atoms shift off their symmetric places, in patterns that lie within 0.02 eV a cell of one another. The film is taken to be this form of the crystal, though it may grow in another, or be amorphous.", "series": ["Thermal ALD on tetragonal WSi₂(112) with SiH4, in which the metal's precursor changes", "Thermal ALD on tetragonal WSi₂(112) from WOF4, in which the co-reactant changes", "Thermal ALD from WOF4 and SiH4, in which the film or its face changes"], "conditions": "WOF4 at 10 Pa for 2 s, then SiH4 at 100 Pa for 10 s, each followed by 5 s in vacuum.", "method": {"slab": "The slab was cut from the crystal at rev-vdW-DF2's lattice (a = 3.226, c = 7.858 Å), and is 8.4 Å thick, with its lowest 57% of atoms held and Si outermost. In rev-vdW-DF2 it had the lowest surface energy of 19 endings of 9 low-index faces that aren't polar, each in its smallest cell, at chemical potentials midway between those of the film's equilibria with its two neighbouring solids.", "dft": "Plane-wave PAW DFT in our DFT code. Each adsorbed fragment and each step was calculated alone on a slab about 11 to 14 Å wide. Learned potentials proposed poses and paths, and rev-vdW-DF2 gave the structures and the adsorbates' harmonic vibrations. r²SCAN+rVV10, optB88-vdW and RPBE are single points on those. optB88-vdW is close kin to rev-vdW-DF2, so their agreement shows little. RPBE has no dispersion, and can leave a molecule unbound on those structures, which acts as a false barrier to its landing, so its kinetics means little for bulky precursors.", "network": "The steps were listed by rule: the loss of each ligand, the scissions of small fragments, chosen transfers of H and of ligands, and the ways to volatile products. A step outside that list may be faster. A metal complex or silane that any of our cycles doses is taken only in the pose in which it lands, even where a step makes it on the face. Some have a form that is lower by 0.2 to about 2 eV, so such a step can be far too slow.", "rates": "Harmonic transition-state theory, on the adsorbates' own modes less a saddle's lowest, with those under 50 cm⁻¹ raised to that, and ideal gases with their full entropy. There's no tunnelling, and equivalent paths count once. Diffusion and a molecule's landing in its adsorbed state are assumed to have no barrier. An atom joins or leaves a solid, with no barrier, as a bare adatom. On a flat face a lone one usually lies well above the solid, so the last ligand may leave more easily at a real step or island. A metal atom can also do so with one of the face's O, as at a kink, and in a further run with one halogen. Either can give etching, which may or may not be real. Where DFT's layers of a compound film's own elements, or of Al or Zn, gather into islands, atoms also pass straight between those and the solids, which can speed etching as well as growth, though a step's values are a lone adatom's. Other atoms first have to leave theirs.", "simulation": "Our own mean-field rate equations, with 15 sites a nm² and nothing fitted to measurements, ran from the clean face for up to 100 cycles. Residues can go on building up for thousands, so even a growth that isn't marked as still changing may later fall, or stop. By-products never return, one with a metal, Si or B but no C or H leaves no faster than its vapour pressure in that functional allows (where it isn't also a reactant, and the calculated solids and 100 Pa of O2 can make it up; RPBE's is often many powers of ten above the others', and can give false etching), and the face keeps its structure. In a cycle, residues stay on top and block the face, and a solid that their chemical potentials favour is only noted. The precursor was also run by itself, on the steps that all its cycles on this face share, and once more with its metal's carbides, nitrides, oxides and phosphides free to grow and one atomic layer of the film within reach. Any carbon of its own can also become graphite, with no barrier, in a third such run, and in no other. In those three its own O, and its N except on a nitride, are crowded as its other fragments are. No other solid has a surface of its own, so the model can miss the growth of an oxide that ends a real window. The cycles ended sooner only where they repeated exactly, or were very slow to integrate. Any others are marked as still changing if their deposit varied by over 5% plus 0.005 atoms a nm² in the last 30, unless they swing. A swing's mean can depend on the time steps. The metal and each calculated compound of the film's two elements can grow, with no barrier to nucleation or to mixing, though a bare metal atom reaches a compound only through its pure solid, and one atomic layer of the earlier film can react in each cycle, or in the whole of a reactant's run by itself. Many windows rest on that depth. Si or B that nothing takes up stays adsorbed, so its dose limits itself by assumption. Bare foreign adatoms that are under 1e-20 a site name no solid, unless the face also holds islands of them, or bare carbon chains.", "crowding": "A fragment's binding weakens as in DFT's layers of it, or of one with the same two or more atoms other than H, and steeply beyond the densest, which a small cell can make too sharp for a large ligand. Any other, and NH3, is raised by the layer's spreading pressure times its van der Waals footprint, and if it's volatile by at most its binding. Any attraction in DFT's layers is left out, unless single atoms gather into islands. A gas with a calculated vapour pressure counts as volatile above 1e-4 Pa, a sharp switch that can itself start or stop the growth. Only this cycle's own layers lend their curves, so another cycle on this face may crowd the same fragment differently. A molecule that may lie on top of the layer takes almost no room, so one that evaporates slowly can pile up past a layer. A metal complex's saddle is raised as its reactants are, and any other by the mean of its two sides. There are no hydrogen bonds between unlike species, so NH3 and H2O are hindered too much. In 5678 of our rev-vdW-DF2 calculations of a fragment or a saddle in a layer of another, made after this rule was chosen, the mean rise was 0.52 eV, and 0.80 eV by this rule, whose mean error was 0.50 eV (77% of the rises' mean size). 40% of those layers were of O, CO, Cl or F, and 75% on pure metals. A full layer can jam, since a step's products need their whole size in it, which can give a false lack of growth. Growth can be very sensitive to those sizes: making one residue 7% smaller cut one cycle's a hundredfold, and giving fragments that differ only in H their own sizes, in place of one, moved some onsets by over 200 K, in several functionals alike. The model also assumes that H crowds only H, that bare metal atoms crowd only each other, that a co-reactant's own O, N, halogen, Si, B, Al or Zn species crowd only each other (but for O beside a halide or oxide precursor), and that all the rest crowd each other. In DFT's layers those groups do crowd each other. The assumption stands in for a real layer's defects and for reactions on top of it, so the groups' amounts can add up to more than a real face holds. One further run has a single group."}, "checks_against_measurements": ["This model missed our pass mark against published processes (70% of each outcome right, and temperatures within 50 K, better than guessing their median and 75% in order). So did an earlier version, whose cases guided its changes. It ran at its own doses, on flat faces, and is fitted to no case, but wasn't built blind to any. Growth counted, self-limited or not, at any temperature that the paper tried, unless one foreign solid stayed favoured. The figures are rev-vdW-DF2's. Its new cases are too few for a pass. Of 6 processes that grew the metal, it grew it in 3, but all of those are just old cases with one more dose. In 6 that grew an oxide or a nitride, it grew no metal, but nothing else either. For 7 precursors, its temperatures of decomposition were a mean 219 K from the published ones (42% of the absolute temperature; +162 K with its sign), or 120 K (23%; +40 K) if their carbon can become graphite, against 85 K for guessing their median. Many of the published ones are only upper bounds, and one is disputed. On the old cases, which are no test of the changes, it grew the metal in 19 of the 24 that did (RPBE in 4, and rev-vdW-DF2 in 2 if every adsorbate crowds every other), and wrongly in 3 of the 11 that didn't. It was off by 78 K (16%; +58 K) in 18 lowest reported temperatures of growth, against 47 K for guessing, and by 267 K (50%; +255 K) in 8 of decomposition, or 126 K (24%; +37 K) with graphite, against 86 K. Temperatures outside 50 to 650 °C count as those ends, and without graphite 9 of the 15 precursors didn't decompose below 650 °C. Most of the processes that grew the metal burn the ligands of Ru, Rh or Ir, and none confirms the model's growth from a chloride, or of a silicide or an aluminide.", "Against the tabulated enthalpies of 26 whole reactions of 12 precursors (halides, carbonyls and RuO₄), for each molecule of precursor, the mean absolute error was 1.57 eV (47% of the mean size) in rev-vdW-DF2, 1.59 (47%) in r²SCAN+rVV10, 1.94 (57%) in optB88-vdW and 1.76 (52%) in RPBE. Every one was too far uphill in every method, so the methods' spread doesn't show this error. VASP repeated three of them in all but RPBE, and was a further 0.05 to 0.36 eV uphill (2% to 13% of the error). In rev-vdW-DF2, 93 differences between them of over 0.3 eV (5.1 on average) were 15% off, and 95% had the right sign. So rev-vdW-DF2 missed our pass mark (0.5 eV and 15%). For 3 that burn two precursors' ligands, the mean absolute error was 5.53 eV (8.9% of the mean size) in rev-vdW-DF2, 4.46 (7.1%) in r²SCAN+rVV10, 5.67 (9.1%) in optB88-vdW and 4.88 (7.8%) in RPBE. So rev-vdW-DF2 missed our pass mark (the same).", "Against 15 barriers of small molecules on Ru, Rh, Ir and NiAl, derived from measurements (three are those of functionals that match molecular beams, one of them RPBE), the mean absolute error was 0.41 eV (46% of the mean size) in rev-vdW-DF2, 0.50 (55%) in r²SCAN+rVV10, 0.35 (39%) in optB88-vdW and 0.16 (18%) in RPBE. On average rev-vdW-DF2 put the 7 from the gas 0.56 eV (77%) too low, the 5 splittings on the surface 0.29 eV (31%) too low and the 3 recombinations 0.28 eV (22%) too high. In rev-vdW-DF2, 29 differences between them of over 0.2 eV (0.87 on average) were 58% off, and 86% had the right sign. So rev-vdW-DF2 missed our pass mark (0.2 eV and 25%, with differences under 50% off and 85% right in sign). RPBE met it. Trends between faces are barely tested. No measured case had a halogen, a precursor or a large ligand, or was on Mo or a silicide.", "Against 9 binding energies of H, O and small molecules on Ru, Rh and Ir, derived from measurements, the mean absolute error was 0.33 eV (29% of the mean size) in rev-vdW-DF2, 0.49 (43%) in r²SCAN+rVV10, 0.33 (29%) in optB88-vdW and 0.29 (25%) in RPBE. In rev-vdW-DF2, all of them were too strong. RPBE's error is mostly that of NH₃ and two alkanes, which it binds too weakly or not at all. In rev-vdW-DF2, 7 differences between them of over 0.2 eV (0.61 on average) were 25% off, and 100% had the right sign. So rev-vdW-DF2 missed our pass mark (0.2 eV and 25%, with differences under 50% off and 85% right in sign). Trends between faces are barely tested. No measured case had a halogen, a precursor or a large ligand, or was on Mo or a compound."], "this_network": {"fragments": 46, "steps": {"with a saddle": 59, "with no saddle on their lowest proposed path": 6, "with an estimated top": 3, "dropped, since a fragment of theirs falls apart by itself": 2}, "layers": 9}, "how_steps_are_given": "Each functional's list is the reaction energy and the barrier (electronic, in eV), and log10 of the rate constant per second at 200, 300 and 400 °C. All are for the bare face, and count from reactants that lie apart, so crowding changes them. A rate is the constant times each reactant's coverage, and a landing's is for one site at its dose's pressure. The bonds and the prefactor are rev-vdW-DF2's, and the prefactor goes with the electronic barrier at 300 °C. The lists of fastest steps rank only scissions, chosen transfers and desorption, and not additions or most other reverse steps, which may be faster.", "cycle": {"simulation": "rev-vdW-DF2's at 575 °C", "outcome": "self-limited growth, with solid SiO2 favoured", "its mean cycle's balance for each W atom, to two figures, without traces but with side reactions, which an endless supply of gas can make huge": "1.7 WOF4(g) + 5.4 SiH4(g) → WSi2(s) + 0.73 WOF3(g) + 2.4 SiF2(g) + SiO(g) + 11 H2(g)", "route": "One closed route along that cycle's net flows, for one unit of WSi2. Others run beside it, so its net reaction needn't be the balance.", "net": {"reaction": "WOF4(g) + 5 SiH4(g) → WSi2(s) + 2 SiF2(g) + SiO(g) + 10 H2(g)", "electronic energy, and free energy at 200, 300 and 400 °C with each gas at 1 bar, in eV": {"rev-vdW-DF2": [-0.16, -4.53, -5.36, -6.2], "r²SCAN+rVV10": [0.77, -3.6, -4.42, -5.27], "optB88-vdW": [0.42, -3.96, -4.78, -5.62], "RPBE": [0.73, -3.64, -4.46, -5.31]}, "agreement": "The functionals agree on the sign at 300 °C, where they differ by up to 0.94 eV, or 20% of its mean size.", "by_other_methods": {"about": "Enthalpy at 298 K, partly from measurement. The gases and the solid's free atoms are in each method, in Gaussians, with rev-vdW-DF2's vibrations. The atoms condense by their elements' measured enthalpies of sublimation (CRC Handbook, 2000), and a compound forms from its elements in rev-vdW-DF2. It has no spin–orbit coupling, whose lowering of a heavy atom would put deposition further downhill. No rate or simulation uses it. Against the tabulated enthalpies of 12 reductions of gaseous halides and oxides by H₂, the mean absolute error was 0.46 eV (20% of the mean size) in ωB97M-V, 0.55 (23%) in ωB97M(2) and 0.35 (15%) in CCSD(T). So ωB97M-V missed our pass mark (0.5 eV and 15%). On the 26 reactions by which the slabs' methods were checked, the mean absolute error was 0.72 eV (21% of the mean size) in ωB97M-V, 0.85 (25%) in ωB97M(2) and 0.32 (9.4%) in CCSD(T). On the 3 that burn ligands, the mean absolute error was 1.68 eV (2.7% of the mean size) in ωB97M-V, 1.68 (2.7%) in ωB97M(2) and 0.32 (2.1%) in CCSD(T) (on the 1 that gave a value). No scored case had Rh or Ir.", "enthalpy_at_25_°C_eV": {"CCSD(T)": -0.99, "ωB97M-V": -1.17, "ωB97M(2)": -0.45}}}, "doses": [{"dose": "WOF4", "sum": "WOF4(g) + 4 Si* → WSi2(s) + 2 SiF2(g) + O*", "steps": [{"step": "WOF4(g) → WOF4*", "rev-vdW-DF2": [-0.56, 0.0, 3.7, 3.6, 3.6], "r²SCAN+rVV10": [-0.63, 0.0, 3.7, 3.6, 3.6], "optB88-vdW": [-0.69, 0.0, 3.7, 3.6, 3.6], "RPBE": [-0.02, 0.0, 0.0, 0.2, 0.4]}, {"step": "WOF4* → WOF3* + F*", "rev-vdW-DF2": [-2.41, 0.03, 12.1, 12.1, 12.1], "r²SCAN+rVV10": [-2.79, 0.0, 13.0, 13.1, 13.1], "optB88-vdW": [-2.33, 0.07, 11.7, 11.7, 11.8], "RPBE": [-1.87, 0.45, 7.6, 8.4, 9.0], "bonds_at_the_saddle": "W–F 2.22 Å", "log10_prefactor": 12.3}, {"step": "WOF3* → WOF2* + F*", "note": "Its lowest proposed path had no saddle. Any further barrier is the height of a pose on that path over the lowest one.", "rev-vdW-DF2": [-0.48, 0.0, 13.0, 13.1, 13.1], "r²SCAN+rVV10": [-0.62, 0.0, 13.0, 13.1, 13.1], "optB88-vdW": [-0.42, 0.0, 13.0, 13.1, 13.1], "RPBE": [-0.44, 0.0, 13.0, 13.1, 13.1], "log10_prefactor": 13.1}, {"step": "WOF2* → WOF* + F*", "note": "Its lowest proposed path had no saddle. Any further barrier is the height of a pose on that path over the lowest one.", "rev-vdW-DF2": [-1.59, 0.0, 13.0, 13.1, 13.1], "r²SCAN+rVV10": [-1.69, 0.0, 13.0, 13.1, 13.1], "optB88-vdW": [-1.56, 0.0, 13.0, 13.1, 13.1], "RPBE": [-1.82, 0.0, 13.0, 13.1, 13.1], "log10_prefactor": 13.1}, {"step": "WOF* → WO* + F*", "rev-vdW-DF2": [-0.36, 0.89, 3.3, 4.9, 6.1], "r²SCAN+rVV10": [-0.3, 0.94, 2.8, 4.5, 5.7], "optB88-vdW": [-0.35, 0.9, 3.2, 4.8, 6.0], "RPBE": [-0.55, 0.95, 2.7, 4.4, 5.7], "bonds_at_the_saddle": "W–F 2.12 Å", "log10_prefactor": 12.8}, {"step": "WO* → W(s) + O*, as at a kink, with no saddle by assumption", "reaction_energy_eV": {"rev-vdW-DF2": -0.54, "r²SCAN+rVV10": -0.7, "optB88-vdW": -0.56, "RPBE": -0.1}}, {"step": "Si* + F* → SiF*", "times": "2", "rev-vdW-DF2": [0.64, 1.33, -1.2, 1.3, 3.0], "r²SCAN+rVV10": [0.6, 1.56, -3.6, -0.7, 1.3], "optB88-vdW": [0.65, 1.32, -1.2, 1.3, 3.0], "RPBE": [0.67, 1.4, -2.0, 0.6, 2.4], "bonds_at_the_saddle": "F–Si 1.79 Å", "log10_prefactor": 12.9}, {"step": "SiF* + F* → SiF2*", "times": "2", "rev-vdW-DF2": [0.1, 0.81, 3.7, 5.2, 6.3], "r²SCAN+rVV10": [0.14, 0.86, 3.1, 4.7, 5.8], "optB88-vdW": [0.0, 0.8, 3.8, 5.3, 6.3], "RPBE": [0.16, 0.96, 2.0, 3.8, 5.1], "bonds_at_the_saddle": "Si–F 1.72 Å", "log10_prefactor": 12.3}, {"step": "SiF2* → SiF2(g)", "times": "2", "rev-vdW-DF2": [1.85, 1.85, -1.7, 1.5, 3.8], "r²SCAN+rVV10": [2.33, 2.33, -6.8, -2.7, 0.2], "optB88-vdW": [1.83, 1.83, -1.4, 1.8, 4.0], "RPBE": [1.39, 1.39, 3.2, 5.6, 7.2], "log10_prefactor": 17.8}, {"step": "1/2 W(s) + Si* → 1/2 WSi2(s)", "times": "2", "reaction_energy_eV": {"rev-vdW-DF2": -0.52, "r²SCAN+rVV10": -0.62, "optB88-vdW": -0.48, "RPBE": -0.51}}]}, {"dose": "SiH4", "sum": "5 SiH4(g) + O* → SiO(g) + 10 H2(g) + 4 Si*", "steps": [{"step": "SiH4(g) → SiH4*", "times": "5", "rev-vdW-DF2": [-0.23, 0.0, 5.2, 5.1, 5.1], "r²SCAN+rVV10": [-0.23, 0.0, 5.2, 5.1, 5.1], "optB88-vdW": [-0.28, 0.0, 5.2, 5.1, 5.1], "RPBE": [0.1, 0.1, 3.1, 3.6, 3.9]}, {"step": "SiH4* → SiH3* + H*", "times": "5", "rev-vdW-DF2": [-1.17, 0.45, 6.5, 7.3, 7.8], "r²SCAN+rVV10": [-1.36, 0.38, 7.4, 8.0, 8.4], "optB88-vdW": [-1.15, 0.55, 5.5, 6.4, 7.1], "RPBE": [-1.18, 0.59, 5.0, 6.1, 6.8], "bonds_at_the_saddle": "Si–H 1.80 Å", "log10_prefactor": 11.3}, {"step": "SiH3* → SiH2* + H*", "times": "5", "note": "Its lowest proposed path had no saddle. Any further barrier is the height of a pose on that path over the lowest one.", "rev-vdW-DF2": [-0.42, 9.0, 9.4, 9.7], "r²SCAN+rVV10": [-0.56, 0.19, 9.8, 10.0, 10.2], "optB88-vdW": [-0.34, 0.38, 7.6, 8.3, 8.7], "RPBE": [0.48, 6.6, 7.5, 8.0], "log10_prefactor": 11.7}, {"step": "SiH2* → SiH* + H*", "times": "5", "rev-vdW-DF2": [-0.21, 0.56, 7.1, 8.1, 8.8], "r²SCAN+rVV10": [-0.27, 0.63, 6.3, 7.4, 8.2], "optB88-vdW": [-0.2, 0.6, 6.6, 7.7, 8.4], "RPBE": [-0.22, 0.63, 6.4, 7.5, 8.2], "bonds_at_the_saddle": "Si–H 2.01 Å", "log10_prefactor": 13.0}, {"step": "SiH* → Si* + H*", "times": "5", "rev-vdW-DF2": [-0.42, 0.31, 10.1, 10.7, 11.0], "r²SCAN+rVV10": [-0.38, 0.47, 8.4, 9.3, 9.8], "optB88-vdW": [-0.35, 0.35, 9.7, 10.3, 10.7], "RPBE": [-0.48, 0.28, 10.4, 10.9, 11.2], "bonds_at_the_saddle": "Si–H 2.09 Å", "log10_prefactor": 13.4}, {"step": "Si* + O* → SiO*", "rev-vdW-DF2": [-0.03, 0.36, 9.0, 9.6, 10.1], "r²SCAN+rVV10": [0.07, 0.41, 8.4, 9.2, 9.7], "optB88-vdW": [-0.04, 0.38, 8.8, 9.5, 10.0], "RPBE": [-0.12, 0.35, 9.1, 9.7, 10.2], "bonds_at_the_saddle": "O–Si 2.49 Å", "log10_prefactor": 12.8}, {"step": "SiO* → SiO(g)", "rev-vdW-DF2": [2.45, 2.45, -9.0, -4.6, -1.5], "r²SCAN+rVV10": [2.81, 2.81, -12.9, -7.8, -4.3], "optB88-vdW": [2.32, 2.32, -7.6, -3.5, -0.6], "RPBE": [1.97, 1.97, -3.9, -0.4, 2.0], "log10_prefactor": 16.9}, {"step": "2 H* → H2*", "times": "10", "rev-vdW-DF2": [1.08, 1.73, -4.5, -1.4, 0.8], "r²SCAN+rVV10": [1.31, 1.92, -6.5, -3.0, -0.6], "optB88-vdW": [1.08, 1.8, -5.2, -2.0, 0.3], "RPBE": [1.06, 1.8, -5.1, -1.9, 0.3], "bonds_at_the_saddle": "H–H 0.95 Å", "log10_prefactor": 13.8}, {"step": "H2* → H2(g)", "times": "10", "rev-vdW-DF2": [0.06, 0.06, 11.3, 11.2, 11.2], "r²SCAN+rVV10": [0.06, 0.06, 11.4, 11.3, 11.2], "optB88-vdW": [0.08, 0.08, 11.1, 11.1, 11.1], "RPBE": [-0.02, 0.0, 12.2, 12.0, 11.8], "log10_prefactor": 11.8}]}]}, "competing_reactions": {"fastest_steps_of_each_reactant_and_ligand": {"WOF4*": [{"step": "WOF4* → WOF3* + F*", "values": "as above"}, {"step": "WOF4* → WOF4(g)", "rev-vdW-DF2": [0.56, 0.56, 10.9, 11.7, 12.3], "r²SCAN+rVV10": [0.63, 0.63, 10.1, 11.1, 11.7], "optB88-vdW": [0.69, 0.69, 9.4, 10.5, 11.3], "RPBE": [0.02, 0.02, 13.0, 13.1, 13.1], "log10_prefactor": 16.6}, {"step": "WOF4* + Si* → WOF3* + SiF*", "rev-vdW-DF2": [-1.77, 0.39, 8.5, 9.2, 9.7], "r²SCAN+rVV10": [-2.19, 0.46, 7.7, 8.5, 9.1], "optB88-vdW": [-1.68, 0.36, 8.8, 9.5, 9.9], "RPBE": [-1.2, 0.57, 6.6, 7.6, 8.4], "bonds_at_the_saddle": "W–F 2.06 Å, F–Si 2.01 Å", "log10_prefactor": 12.6}], "SiH4*": [{"step": "SiH4* → SiH4(g)", "rev-vdW-DF2": [0.23, 0.23, 11.5, 11.7, 11.8], "r²SCAN+rVV10": [0.23, 0.23, 11.5, 11.7, 11.8], "optB88-vdW": [0.28, 0.28, 11.0, 11.3, 11.5], "RPBE": [-0.1, 0.0, 13.0, 13.1, 13.1], "log10_prefactor": 13.7}, {"step": "SiH4* → SiH3* + H*", "values": "as above"}, {"step": "SiH4* + F* → SiH3* + HF*", "rev-vdW-DF2": [0.91, 1.96, -8.6, -5.1, -2.6], "r²SCAN+rVV10": [0.95, 2.05, -9.5, -5.9, -3.3], "optB88-vdW": [1.0, 2.08, -9.9, -6.2, -3.6], "RPBE": [0.84, 2.08, -9.9, -6.2, -3.6], "bonds_at_the_saddle": "Si–H 1.87 Å, H–F 1.26 Å", "log10_prefactor": 12.1}]}, "the_precursor_alone": {"about": "One dose and purge of the precursor on the clean face at 400 °C, in rev-vdW-DF2's simulation.", "gases_given_off_less_taken_up_per_nm2": {"SiF2(g)": 8.9, "WOF4(g)": -7.3, "SiF4(g)": 1.1, "WO2F2(g)": 0.018}, "left_on_each_nm2": {"O*": 7.3, "F*": 7.0}, "one_of_its_routes": "WOF4(g) → W(s) + 4 F* + O*", "steps": [{"step": "WOF4(g) → WOF4*", "values": "as above"}, {"step": "WOF4* → WOF3* + F*", "values": "as above"}, {"step": "WOF3* → WOF2* + F*", "values": "as above"}, {"step": "WOF2* → WOF* + F*", "values": "as above"}, {"step": "WOF* → WO* + F*", "values": "as above"}, {"step": "WO* → W(s) + O*, as at a kink, with no saddle by assumption", "values": "as above"}]}, "by_thermodynamics": {"about": "Each reactant's most favourable overall reaction by itself or with the film, whatever its rate, among the calculated solids and this network's gases, by rev-vdW-DF2's free energy at 300 °C.", "WOF4": {"reaction": "3/4 WSi2(s) + WOF4(g) → 1/2 SiO2(s) + 7/4 W(s) + SiF4(g)", "electronic energy, and free energy at 200, 300 and 400 °C with each gas at 1 bar, in eV": {"rev-vdW-DF2": [-4.08, -3.86, -3.82, -3.79], "r²SCAN+rVV10": [-4.62, -4.4, -4.36, -4.33], "optB88-vdW": [-4.31, -4.08, -4.05, -4.01], "RPBE": [-3.41, -3.19, -3.15, -3.12]}, "agreement": "The functionals agree on the sign at 300 °C, where they differ by up to 1.21 eV, or 31% of its mean size."}, "SiH4": {"reaction": "SiH4(g) → Si(s) + 2 H2(g)", "electronic energy, and free energy at 200, 300 and 400 °C with each gas at 1 bar, in eV": {"rev-vdW-DF2": [-0.24, -0.74, -0.84, -0.94], "r²SCAN+rVV10": [-0.18, -0.69, -0.78, -0.88], "optB88-vdW": [-0.2, -0.7, -0.8, -0.9], "RPBE": [0.0, -0.51, -0.6, -0.7]}, "agreement": "The functionals agree on the sign at 300 °C, where they differ by up to 0.24 eV, or 32% of its mean size."}}, "decomposition_in_the_gas": {"method": "Single points in Gaussian bases in our DFT code, on PBE0-D3(BJ) structures, for the single steps that a search with the learned potential OrbMol-v2 found likeliest. Saddles have transition-state theory's rates, and bonds that break without one a ceiling, from rejoining at every collision. The rates are for 10 Pa of the vapour in 100 Pa of N2, and are forward ones alone, so less is lost where the products rejoin. Surfaces, chains and routes of several steps aren't counted, and can be far faster. Against 5 measured rates of silanes' and aluminium alkyls' eliminations at high pressure, the rates were off by a mean factor of 18.1 in ωB97M-V, 19.8 in PBE0-D3(BJ) and 86.0 in r²SCAN-D4. As free-energy barriers, in ωB97M-V, 8 differences between them of over 0.2 eV (0.68 on average) were 29% off, and 100% had the right sign. So ωB97M-V missed our pass mark (tenfold, with differences under 50% off and 85% right in sign). No transition metal's rate was checked, nor the slowing at low pressure. These rates aren't in the simulation.", "WOF4": {"fastest_at_400_°C": "WOF4 → WOF3 + F", "log10 of a ceiling on the calculated channels' forward rate per second at 200, 300 and 400 °C": {"ωB97M-V": [-39.7, -29.6, -22.5], "PBE0-D3(BJ)": [-39.5, -29.4, -22.4], "r²SCAN-D4": [-42.5, -31.9, -24.5], "ωB97M(2)": [-40.7, -30.4, -23.2], "CCSD(T)": [-40.8, -30.5, -23.3]}}, "SiH4": {"fastest_at_400_°C": "SiH4 → SiH2 + H2", "doubts": ["This molecule is one of the check's. At 837 °C and high pressure, ωB97M-V's rate for single molecules is 7.4 times too slow."], "log10 of the calculated channels' forward rate per second at 200, 300 and 400 °C": {"ωB97M-V": [-13.9, -9.4, -6.3], "PBE0-D3(BJ)": [-14.8, -10.2, -6.9], "r²SCAN-D4": [-15.2, -10.5, -7.2], "ωB97M(2)": [-14.9, -10.2, -7.0], "CCSD(T)": [-14.4, -9.8, -6.7]}}}}, "simulated_growth": {"about": "Simulated every 25 °C. Growth is the metal's atoms a nm² in the last cycle, and counts from 0.15. It's unlimited, as in chemical vapour deposition, if it's over 30 or if a dose of the precursor by itself still deposits over a quarter as much after 200 to 1,900 s of it, on the shared steps, which lack any traps or routes that this cycle's add. That deposit may then still be changing, by tenfold or more. What one reactant deposits otherwise is named at about that share, and etching is a net loss of the metal. Such rates assume an endless supply of gas. Self-limited growth needn't be saturated, since the cycle may clear the residues that stop a reactant by itself. A window is where growth is self-limited, the metal's share of the deposit is within 9 at.% of the film's, the precursor doesn't go on depositing with its residues, and no foreign solid is named. One is named only if it's favoured at the end of every dose (in unlimited growth, of the precursor's), among the elements and the incomplete set of compounds, nearly all binary, that were calculated. The face also has to hold over one atom a nm² of each of its foreign elements, even if only in whole ligands, so a solid may be favoured within a window too. Of several, the one that gains most for each of its atoms is named, though another may be more stable. Where the cycles swing, and no solid passes that test in all of them, one that passes it in over half of them is named. All four functionals put every checked deposition from a halide, a carbonyl or RuO4 too far uphill, by about half of its enthalpy's mean size, so a lack of growth, or etching, may be false even where they agree.", "doubt": "SiO leaves as fast as its vapour pressure in the model allows at 550 to 600 °C in rev-vdW-DF2; 550 to 650 °C in optB88-vdW. That rate is an upper bound, and the pressure can be several powers of ten off, so any etching, onset or end of growth there is unsure. Near or below the simulated amounts of F*, O* and Si*, DFT's layers rebuild the face or react, so their saturation is unsure, and a real face may go on reacting.", "rev-vdW-DF2": {"outcomes": {"50 to 550 °C": "no growth of WSi2, with solid SiO2 favoured", "575 to 600 °C": "self-limited growth, with solid SiO2 favoured", "625 to 650 °C": "self-limited growth; a dose converts or removes nearly all of the main solid within reach, so the amounts may depend on that assumed depth"}, "°C": [100, 150, 200, 250, 300, 350, 400], "W in a cycle": [0, 0.017, 0.025, 0, 0, 0, 0], "Si in a cycle": [0, -0.024, 0, 0, 0, 0, 0], "W from the precursor alone": [0, 0, 0.027, 0.0083, 0, 0, 0], "still_changing_in_the_last_cycle": "175, 225 to 250 and 525 °C", "earlier_cycles_that_did_grow_where_the_last_doesn't,_if_ten_or_more": {"50 °C": 10, "200 °C": 13, "225 °C": 13, "250 °C": 34, "275 °C": 17, "300 °C": 12, "325 °C": 11}, "where_the_layer_swings_from_cycle_to_cycle_so_that_the_last_ones'_mean_is_given": "550 to 575 °C", "at_400_°C_where_the_cycles_give_no_growth": {"left_on_each_nm2": {"O*": 16, "Si*": 6.2, "SiO*": 3.5}}}, "r²SCAN+rVV10": {"outcomes": {"50 to 650 °C": "no growth of WSi2, with solid SiO2 favoured"}, "°C": [100, 150, 200, 250, 300, 350, 400], "W in a cycle": [0, 0, 0.034, 0.019, 0, 0, 0], "Si in a cycle": [0, 0, -0.039, 0.037, 0, 0, 0], "W from the precursor alone": [0, 0, 0.01, 0.027, 0, 0, 0], "still_changing_in_the_last_cycle": "250 to 275 °C", "earlier_cycles_that_did_grow_where_the_last_doesn't,_if_ten_or_more": {"225 °C": 23, "250 °C": 17, "275 °C": 20, "300 °C": 30, "325 °C": 21, "350 °C": 11}, "where_the_layer_swings_from_cycle_to_cycle_so_that_the_last_ones'_mean_is_given": "650 °C", "at_400_°C_where_the_cycles_give_no_growth": {"left_on_each_nm2": {"O*": 16, "SiO*": 5.2, "Si*": 1.8, "H*": 0.054}}}, "optB88-vdW": {"outcomes": {"50 to 550 °C": "no growth of WSi2, with solid SiO2 favoured", "575 to 625 °C": "self-limited growth, with solid SiO2 favoured", "650 °C": "self-limited growth; a dose converts or removes nearly all of the main solid within reach, so the amounts may depend on that assumed depth"}, "°C": [100, 150, 200, 250, 300, 350, 400], "W in a cycle": [0, 0.015, 0.013, 0, 0, 0, 0], "Si in a cycle": [0, -0.021, 0, 0, 0, 0, 0], "W from the precursor alone": [0, 0, 0, 0.0093, 0, 0, 0], "still_changing_in_the_last_cycle": "50, 175 and 225 to 250 °C", "earlier_cycles_that_did_grow_where_the_last_doesn't,_if_ten_or_more": {"100 °C": 12, "200 °C": 11, "225 °C": 12, "250 °C": 40, "275 °C": 21, "300 °C": 15, "325 °C": 12}, "where_the_layer_swings_from_cycle_to_cycle_so_that_the_last_ones'_mean_is_given": "550 to 600 and 650 °C", "at_400_°C_where_the_cycles_give_no_growth": {"left_on_each_nm2": {"O*": 16, "Si*": 7.1, "SiO*": 3.0, "H*": 0.059}}}, "RPBE": {"outcomes": {"50 to 650 °C": "no growth of WSi2"}, "°C": [100, 150, 200, 250, 300, 350, 400], "W in a cycle": [0, 0, 0, 0, 0, 0, 0.0056], "Si in a cycle": [0, 0, 0, 0, 0, 0, 0.011], "W from the precursor alone": [0, 0, 0, 0, 0, 0, 0], "at_400_°C_where_the_cycles_give_no_growth": {"left_on_each_nm2": {"Si*": 4.9, "F*": 0.21, "H*": 0.13}, "most_limiting_step": "WOF4* → WOF3* + F*, in the dose and purge of WOF4. Its barrier on the bare face is 0.45 eV. Made ten times faster both ways, it raises the growth a few cycles later from 0.0056 to 0.045, the most of 14 tried that pile up no residue. Over the last 20 of 200 more cycles the mean growth is 0.042 with that haste, and 0.0056 without."}}, "rev-vdW-DF2, if every adsorbate crowds every other": {"50 to 400 °C": "no growth of WSi2, with solid SiO2 favoured", "425 to 650 °C": "no growth of WSi2"}, "rev-vdW-DF2, if a metal atom can join or leave the film with one halogen, as at a kink": {"50 to 550 °C": "no growth of WSi2, with solid SiO2 favoured", "575 to 600 °C": "self-limited growth, with solid SiO2 favoured", "625 to 650 °C": "self-limited growth; a dose converts or removes nearly all of the main solid within reach, so the amounts may depend on that assumed depth"}}, "one_simulated_cycle": {"about": "The mean of the last 25 of the 100 cycles, which swing, of rev-vdW-DF2's simulation at 575 °C, on each nm². Only the largest amounts are given.", "doses": [{"dose": "WOF4", "gases_given_off_less_taken_up": {"SiF2(g)": 1.1, "WOF4(g)": -0.82, "WOF3(g)": 0.35, "SiO(g)": 0.15}, "left_after_its_purge": {"O*": 14, "Si*": 7.8, "SiO*": 2.3}, "change_in_solids": {"WSi2(s)": 0.47}}, {"dose": "SiH4", "gases_given_off_less_taken_up": {"H2(g)": 5.1, "SiH4(g)": -2.5, "SiO(g)": 0.32}, "left_after_its_purge": {"O*": 15, "Si*": 11, "SiO*": 1.6}, "change_in_solids": {}}]}, "simulated_window_up_to_400_°C": {"rev-vdW-DF2": "none", "r²SCAN+rVV10": "none", "optB88-vdW": "none", "RPBE": "none", "agreement": "No functional has one.", "rev-vdW-DF2, if every adsorbate crowds every other": "none", "rev-vdW-DF2, if a metal atom can join or leave the film with one halogen, as at a kink": "none"}}